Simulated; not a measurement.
{"formula": "MnNi9Sb2", "space_group": "P4/mmm", "property": "Mössbauer parameters", "of": {"nucleus": "121Sb"}, "method": {"name": "r²SCAN", "program": "dft", "known_error": "In our tests its isomer shifts missed 16 measured ones by 0.5 mm/s on average, and its quadrupole couplings missed 83 measured ones of various elements, three of them Sb's, by 10% in the median."}, "notes": ["The parameters are for atoms at rest. Velocities are for the γ ray of 37.13 keV. The coupling is eQVzz, for the ground level's tabulated quadrupole moment Q of −543 mb (Stone, IAEA, INDC(NDS)-0833, 2021).", "The hyperfine field rests on the calculated magnetic order, leaves out its orbital and dipolar parts, and isn't given as a value. At Sb in Pd₂MnSb it was 15% too large (Phys. Rev. C 13, OSTI 7362589).", "The isomer shift is against InSb, from the density at the nucleus by a straight line that is fitted to the measured shifts of 16 sites. In our tests that line put InSb itself at +0.47 mm/s, and not at zero. How well it ranks similar crystals hasn't been tested.", "Spin–orbit coupling is left out, which can move the gradients at and beside Sb. In our tests it moved some heavy elements' by next to nothing, and Bi's in Bi₂Se₃ by over half.", "The gradients are those of the magnetic state, whose order, uneven filling of the orbitals or slight distortion can give a site a gradient or an asymmetry that the structure's symmetry forbids.", "The remaining notes are on the crystal's structure and ground state.", "r²SCAN can give a metal moments that are too large, or that the real one lacks, and can choose the wrong order."], "caution": "The crystal's structure or ground state is in some doubt; see the notes after the results.", "structure": {"cell": {"a": 3.661, "c": 10.876}, "sites": [["Mn", "1a", 0, 0, 0], ["Ni", "1c", 0.5, 0.5, 0], ["Ni", "2e", 0, 0.5, 0.5], ["Ni", "2h", 0.5, 0.5, 0.3327], ["Ni", "4i", 0, 0.5, 0.1578], ["Sb", "2g", 0, 0, 0.3267]], "relaxed_in": "r²SCAN", "starting_structure": "a calculated one from the Alexandria database"}, "values": {"sites": {"Sb": {"isomer_shift_mm_per_s": 2.95, "quadrupole_coupling_mm_per_s": -1.1, "Vzz_1e21_V_per_m2": 2.5, "asymmetry": 0, "Vzz_axis": "along c", "contact_hyperfine_field_T": null}}}, "ground_state": {"method": "r²SCAN", "program": "dft", "energy_above_hull_meV_per_atom": 25, "magnetic_order": "ferromagnetic", "kind_of_order_is_decided_in_this_method": false}, "notes_on_the_results": {"notes": ["At Sb the calculation gives a contact hyperfine field of +5.2 T, counted as positive along the crystal's net spin moment.", "By Löwdin's projections, Sb's valence shell holds 1.62 s and 3.64 p electrons, of which the p orbital along the axis of Vzz holds 1.21 electrons, and the two across it 1.22 each on average. These counts move charge from anions to cations, so they compare only between sites with like neighbours, and to about 0.03 electron. In our tests an imbalance of under 0.2 electron followed the gradient poorly. In a few test crystals an s electron was worth about −19 mm/s of shift, and a p electron +1.", "The remaining notes are on the crystal's structure and ground state.", "The magnetic order is undecided, since the lowest states are too close to rank with confidence."]}, "run_times": {"this_property": ["r²SCAN single point with electric field gradients, 2 runs (12 atoms, spin-polarised): 43 s (588 k-points) and 2.0 min (1,296 k-points) on 16 vCPUs (AMD EPYC).", "r²SCAN single point (12 atoms, 784 k-points, spin-polarised): 71 s on 16 vCPUs (AMD EPYC).", "Together these used 62 vCPU-minutes."]}}